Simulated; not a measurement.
{"formula": "CoP2O7", "space_group": "P2_1/c", "property": "electric field gradients and quadrupole couplings", "method": {"name": "r²SCAN+U (U = 2.3 eV on Co)", "program": "dft", "known_error": "In our tests on 74 crystals, none a known magnet or with a U, 83 quadrupole couplings lay typically 10% from the measured ones, but small ones can be far off, and in four salts with nearly degenerate d orbitals Fe's Mössbauer splittings were mostly 1.6 to 3 times too large."}, "notes": ["The gradients are for atoms at rest. Vzz is the tensor's principal value of largest size. A coupling is the size of eQVzz/h, for the isotope's tabulated quadrupole moment Q (Stone, IAEA, INDC(NDS)-0833, 2021). A site's number counts its element's sites in the structure's order.", "The gradients are those of the magnetic state, whose order, uneven filling of the orbitals or slight distortion can give a site a gradient or an asymmetry that the structure's symmetry forbids. Where it makes a site's atoms differ, the largest is given. An NQR line leaves out the hyperfine field of that order, which would split it.", "The remaining notes are on the crystal's structure and ground state.", "In our tests on oxides, the gap in r²SCAN with a U missed measured ones by 0.5 eV on average, and was about as often too wide as too narrow.", "r²SCAN+U can choose the wrong magnetic order, or give one to a crystal that really has none."], "caution": "The crystal's structure or ground state is in some doubt; see the notes after the results.", "values": {"sites": {"Co": {"Vzz_1e21_V_per_m2": -14.6, "asymmetry": 0.16, "Vzz_axis": "towards a neighbouring O", "isotope": "59Co", "quadrupole_coupling_size_MHz": 148, "highest_NQR_line_MHz": 31.7}, "P1": {"Vzz_1e21_V_per_m2": 5.09, "asymmetry": 0.36}, "P2": {"Vzz_1e21_V_per_m2": 4.37, "asymmetry": 0.37}, "O1": {"Vzz_1e21_V_per_m2": 11.9, "asymmetry": 0.24, "isotope": "17O", "quadrupole_coupling_size_MHz": 7.37, "highest_NQR_line_MHz": 2.19}, "O2": {"Vzz_1e21_V_per_m2": 11.4, "asymmetry": 0.7, "isotope": "17O", "quadrupole_coupling_size_MHz": 7.03, "highest_NQR_line_MHz": 1.96}, "O3": {"Vzz_1e21_V_per_m2": 12.0, "asymmetry": 0.56, "isotope": "17O", "quadrupole_coupling_size_MHz": 7.45, "highest_NQR_line_MHz": 2.12}, "O4": {"Vzz_1e21_V_per_m2": 12.0, "asymmetry": 0.39, "isotope": "17O", "quadrupole_coupling_size_MHz": 7.42, "highest_NQR_line_MHz": 2.16}, "O5": {"Vzz_1e21_V_per_m2": 12.0, "asymmetry": 0.19, "isotope": "17O", "quadrupole_coupling_size_MHz": 7.42, "highest_NQR_line_MHz": 2.21}, "O6": {"Vzz_1e21_V_per_m2": 13.1, "asymmetry": 0.37, "isotope": "17O", "quadrupole_coupling_size_MHz": 8.11, "highest_NQR_line_MHz": 2.37}, "O7": {"Vzz_1e21_V_per_m2": 12.0, "asymmetry": 0.63, "isotope": "17O", "quadrupole_coupling_size_MHz": 7.44, "highest_NQR_line_MHz": 2.09}}}, "structure": {"cell": {"a": 7.029, "b": 7.757, "c": 8.915, "beta": 110.12}, "sites": [["Co", "4e", 0.2351, 0.0078, 0.2519], ["P", "4e", 0.1698, 0.7002, 0.4419], ["P", "4e", 0.4292, 0.2406, 0.5584], ["O", "4e", 0.0253, 0.5877, 0.3125], ["O", "4e", 0.1592, 0.6068, 0.9106], ["O", "4e", 0.1628, 0.6769, 0.6104], ["O", "4e", 0.2748, 0.1439, 0.0906], ["O", "4e", 0.3361, 0.1918, 0.3823], ["O", "4e", 0.3828, 0.6393, 0.4326], ["O", "4e", 0.4962, 0.5902, 0.825]], "relaxed_in": "r²SCAN+U (U = 2.3 eV on Co)", "starting_structure": "a calculated one from the Materials Project"}, "ground_state": {"method": "r²SCAN+U", "program": "dft", "energy_above_hull_meV_per_atom": 129, "magnetic_order": "ferromagnetic", "kind_of_order_is_decided_in_this_method": false}, "notes_on_the_results": {"notes": ["By Löwdin's projections, Co's d orbitals hold 6.98 electrons, and dxy + dx²−y² − (dxz + dyz)/2 − dz² is −0.52, with z along the axis of Vzz. These counts move charge from anions to cations, so they compare only between sites with like neighbours, and to about 0.03 electron. A positive imbalance makes Vzz more positive, but uneven p orbitals, which aren't counted, often outweigh it.", "The remaining notes are on the crystal's structure and ground state.", "Another structure of this formula, one from the Materials Project in space group P-1, lies 7 meV per atom below the crystal.", "The magnetic order is undecided, since the lowest states are too close to rank with confidence.", "The gap depends on the order: in r²SCAN+U and on the same k-points, another state, with opposed spins and no net moment, has a gap that is 0.16 eV wider.", "The electrons with a U may settle in several states, and this is the lowest that a search found in this cell."]}, "run_times": {"this_property": ["r²SCAN+U single point with electric field gradients (40 atoms, 96 k-points, spin-polarised): 3.0 min on 16 vCPUs (Intel Xeon).", "r²SCAN+U single point (40 atoms, 96 k-points, spin-polarised): 2.7 min on 16 vCPUs (Intel Xeon).", "Together these used 91 vCPU-minutes."]}}